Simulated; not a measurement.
{"reaction": "Ta(NMe2)5 → Ta(NMe2)4 + NMe2", "what": "Loss of NMe2 from pentakis(dimethylamido)tantalum (PDMAT) as a radical, in the gas", "ligands": {"NMe2": "dimethylamido"}, "about": "Each species is calculated as one uncharged molecule in vacuum, in its lowest form found, whatever its form in a real solid, liquid or vapour. Molecules are chosen to fill series, and some have never been made.", "series": ["Loss of NMe2 from M(NMe2)5 as a radical, in the gas", "Loss of X from TaX5 as a radical, in the gas", "Loss of NMe2 from Ta(NMe2)Z4 as a radical, in the gas", "Loss of NMe2 from Ta(NMe2)ₙCl₅₋ₙ as a radical, in the gas", "Loss of NMe2 from Ta(NMe2)ₙ as a radical, in the gas"], "method": {"program": "The DFT code, in Gaussian basis sets, with all electrons and scalar relativity (X2C).", "structures": "Shapes, conformers and spins were searched with the learned potential OrbMol-v2. The lowest few of each spin were then relaxed in PBE0-D3(BJ), which also gave the harmonic vibrations. That used x2c-TZVPPall on C and H, and the energies' basis on other atoms.", "energies": "Single points on those structures, each with a search for lower electronic states, in x2c-TZVPPall (quadruple zeta from K on) with added diffuse functions, and with no counterpoise correction. Open shells are unrestricted, and so is a singlet where that lowers it. Each species has the spin that is lowest in ωB97M-V, which is the main method. ωB97M(2) is a double hybrid. Its second-order term can fail badly for a partly filled d shell, above all in the first row.", "thermal_terms": "An ideal gas at 1 bar, of rigid rotors with PBE0-D3(BJ)'s unscaled harmonic vibrations. The entropy of modes under about 100 cm⁻¹ is damped by Grimme's formula. Only one conformer counts, so entropies and free energies of floppy molecules are rough. All the methods share these terms, and the spin–orbit shift.", "charges_and_bond_orders": "Intrinsic charges and spin populations come from the DFT code's own form of intrinsic atomic orbitals, and bond orders are Wiberg–Mayer indices in similar orbitals.", "spin_orbit_coupling": "Its shift is that of self-consistent two-component PBE0, in a triple-zeta basis with spin–orbit core potentials on heavy atoms. A light degenerate radical has its first-order lowering instead, and a free F, Cl or Br atom has its hydride's shift plus that lowering (an atom's from the DFT code's built-in PBE atom)."}, "check_against_measurements": "This reaction counts as unchecked, as the check had too few cases like it. On 30 measured transition metals' bond enthalpies (nearly all to F, Cl or methyl, and none of them to Zr or Hf), ωB97M-V is off by a mean of 18 kJ/mol (4.8%), and passes the marks that were set beforehand.", "check_of_the_search": "Of 139 random reactions that were searched again, with 2.5 times the effort and other random starts, 0 of 263 species and 2 of 32 saddles came out over 4 kJ/mol lower. The largest fall in a barrier was 41 kJ/mol (13%). The reaction enthalpies moved by a mean of 0.1 kJ/mol (0.04%). That leaves out 1 whose repeat hadn't ended.", "products_less_reactants": {"enthalpy_at_298_K_kJ_per_mol": {"ωB97M-V": 277.1, "PBE0-D3(BJ)": 266.2, "r²SCAN-D4": 273.4, "ωB97M(2)": 298.1}, "agreement": "The 4 values agree on its sign. They span 32 kJ/mol, or 11% of ωB97M-V's.", "its_parts_kJ_per_mol": {"ωB97M-V electronic energy": 291.3, "spin–orbit shift": -0.5, "PBE0-D3(BJ) zero-point energy": -19.1, "heating to 298 K": 5.5}, "PBE0-D3(BJ)_entropy_at_298_K_J_per_mol_K": 222, "ωB97M-V_Gibbs_energy_at_1_bar_kJ_per_mol": {"298 K": 211, "500 K": 169, "700 K": 128}, "D3(BJ)_dispersion's_part_of_PBE0's_value_kJ_per_mol": 36.0}, "the_broken_bond_in_PBE0-D3(BJ)": {"ligand": "NMe2", "distances_Å": {"Ta–N": 2.039}, "bond_order": 0.9, "relaxed_force_constant_N_per_m": 269, "ligand's_intrinsic_charge_e": -0.32, "ligand's_Bader_charge_e": -0.54, "electronic_energy_to_part_the_unrelaxed_fragments_kJ_per_mol": 380, "their_relaxation_afterwards_kJ_per_mol": {"the rest": -98, "the ligand": -1}}, "ceilings_on_the_rate": {"method": "A rough ceiling, as no path was searched: the equilibrium constant, times the rate at which the two products would rejoin if every collision of hard spheres 5 Å across did so, and at most kT/h. A barrier to rejoining, a change of spin or the need to line up makes the real rate lower, perhaps by powers of ten. It's the forward rate alone, in the high-pressure limit, so a small molecule at a reactor's pressure can be far slower, and a surface far faster. The rates aren't checked against measurements, and an error of 10 kJ/mol changes one 8-fold at 300 °C. The methods share their entropies, whose error can be tenfold too, and isn't in the spread.", "200 °C": {"log10_of_the_rate_per_s": {"ωB97M-V": -9.4, "PBE0-D3(BJ)": -8.2, "r²SCAN-D4": -9.0, "ωB97M(2)": -11.8}, "spread_across_methods_in_powers_of_ten": 3.5, "in_ωB97M-V": {"set_by": "the products' parting", "ΔH_kJ_per_mol": 276, "log10_of_the_prefactor_of_exp(−ΔH/RT)_per_s": 21.0}}, "300 °C": {"log10_of_the_rate_per_s": {"ωB97M-V": -4.3, "PBE0-D3(BJ)": -3.3, "r²SCAN-D4": -3.9, "ωB97M(2)": -6.2}, "spread_across_methods_in_powers_of_ten": 2.9, "in_ωB97M-V": {"set_by": "the products' parting", "ΔH_kJ_per_mol": 275, "log10_of_the_prefactor_of_exp(−ΔH/RT)_per_s": 20.8}}, "400 °C": {"log10_of_the_rate_per_s": {"ωB97M-V": -0.6, "PBE0-D3(BJ)": 0.2, "r²SCAN-D4": -0.4, "ωB97M(2)": -2.3}, "spread_across_methods_in_powers_of_ten": 2.5, "in_ωB97M-V": {"set_by": "the products' parting", "ΔH_kJ_per_mol": 274, "log10_of_the_prefactor_of_exp(−ΔH/RT)_per_s": 20.6}}}, "species": [{"species": "Ta(NMe2)5", "name": "pentakis(dimethylamido)tantalum (PDMAT)", "formula": "C10H30N5Ta", "spin": "singlet", "starts_relaxed": {"by the learned potential": 40, "by DFT, until clearly higher": 1}, "in_PBE0-D3(BJ)": {"bonds_to_the_centre": [{"ligand": "NMe2", "count": 2, "distances_Å": {"Ta–N": 2.023}, "bond_order": 0.9, "relaxed_force_constant_N_per_m": 278, "ligand's_intrinsic_charge_e": -0.32}, {"ligand": "NMe2", "count": 2, "distances_Å": {"Ta–N": 2.039}, "bond_order": 0.9, "relaxed_force_constant_N_per_m": 269, "ligand's_intrinsic_charge_e": -0.32}, {"ligand": "NMe2", "count": 1, "distances_Å": {"Ta–N": 1.98}, "bond_order": 1.0, "relaxed_force_constant_N_per_m": 355, "ligand's_intrinsic_charge_e": -0.27}], "angles_degrees": {"N–Ta–N": [86, 87, 102, 109, 142, 157]}, "centre's_charge_e": {"intrinsic": 1.53, "Bader": 2.69}, "dipole_moment_D": 0.72, "highest_filled_level_eV": -5.47, "orbital_gap_eV": 5.19, "zero_point_energy_kJ_per_mol": 1076.7, "entropy_at_298_K_J_per_mol_K": 671, "strongest_harmonic_infrared_bands_[cm⁻¹,km/mol]": [[989, 526], [999, 182], [2959, 328], [2969, 649], [2991, 366]], "atoms_Å": "Ta 0.000 0.000 0.000; C 0.875 2.609 1.448; N 0.380 1.970 0.260; C 0.035 2.936 -0.751; H 1.724 3.271 1.224; H 1.204 1.869 2.178; H 0.106 3.235 1.929; H -0.372 2.451 -1.640; H -0.714 3.664 -0.403; H 0.921 3.510 -1.059; C -1.604 -1.699 2.048; N -0.638 -1.646 0.986; C -0.035 -2.935 0.759; H -2.110 -0.739 2.160; H -1.140 -1.949 3.015; H -2.368 -2.468 1.859; H -0.792 -3.669 0.448; H 0.452 -3.338 1.660; H 0.721 -2.885 -0.025; C 2.962 0.353 0.398; N 1.797 -0.344 0.899; C 2.120 -1.002 2.137; H 3.342 1.089 1.121; H 3.780 -0.353 0.197; H 2.738 0.882 -0.529; H 1.238 -1.472 2.567; H 2.893 -1.773 1.998; H 2.519 -0.290 2.875; C 1.514 -1.297 -2.296; N 0.389 -0.490 -1.879; C -0.408 -0.083 -3.015; H 2.148 -0.749 -3.006; H 1.178 -2.214 -2.797; H 2.129 -1.579 -1.442; H -1.269 0.503 -2.697; H -0.776 -0.955 -3.572; H 0.184 0.525 -3.713; C -2.659 1.672 0.442; N -1.961 0.546 -0.118; C -2.913 -0.414 -0.632; H -1.963 2.372 0.898; H -3.243 2.209 -0.320; H -3.375 1.353 1.216; H -3.607 -0.761 0.146; H -3.522 0.033 -1.431; H -2.410 -1.290 -1.043"}}, {"species": "Ta(NMe2)4", "name": "tetrakis(dimethylamido)tantalum", "formula": "C8H24N4Ta", "spin": "doublet", "⟨S²⟩_in_ωB97M-V": 0.753, "starts_relaxed": {"by the learned potential": 32, "by DFT, until clearly higher": 1}, "in_PBE0-D3(BJ)": {"bonds_to_the_centre": [{"ligand": "NMe2", "count": 4, "distances_Å": {"Ta–N": 1.99}, "bond_order": 0.96, "relaxed_force_constant_N_per_m": 335, "ligand's_intrinsic_charge_e": -0.33}], "angles_degrees": {"N–Ta–N": [108, 110, 111]}, "centre's_charge_e": {"intrinsic": 1.3, "Bader": 2.31}, "centre's_intrinsic_spin_population": 1.01, "dipole_moment_D": 0.0, "highest_filled_level_eV": -3.61, "orbital_gap_eV": 3.31, "zero_point_energy_kJ_per_mol": 854.8, "entropy_at_298_K_J_per_mol_K": 614, "strongest_harmonic_infrared_bands_[cm⁻¹,km/mol]": [[985, 471], [1204, 148], [2969, 992], [3005, 374], [3099, 189]], "atoms_Å": "Ta 0.000 0.000 0.000; C 2.120 -0.840 -2.006; N 1.041 0.069 -1.695; C 0.642 0.835 -2.853; H 3.018 -0.298 -2.335; H 1.849 -1.539 -2.812; H 2.392 -1.430 -1.128; H 0.330 0.188 -3.686; H 1.467 1.462 -3.222; H -0.193 1.495 -2.609; C 2.615 -0.008 1.542; N 1.252 -0.481 1.470; C 0.840 -1.101 2.708; H 2.757 0.716 2.357; H 3.318 -0.836 1.718; H 2.904 0.478 0.607; H -0.200 -1.429 2.647; H 1.454 -1.983 2.939; H 0.928 -0.412 3.561; C -2.734 -1.101 -0.734; N -1.450 -1.358 -0.124; C -1.255 -2.767 0.126; H -2.855 -0.035 -0.940; H -2.856 -1.645 -1.682; H -3.558 -1.409 -0.075; H -1.334 -3.364 -0.794; H -0.269 -2.948 0.560; H -2.005 -3.157 0.830; C -1.999 1.949 1.194; N -0.842 1.770 0.348; C -0.226 3.033 0.017; H -2.776 2.542 0.689; H -2.438 0.984 1.456; H -1.749 2.472 2.129; H 0.663 2.879 -0.598; H 0.077 3.592 0.915; H -0.914 3.678 -0.548"}}, {"species": "NMe2", "name": "dimethylaminyl radical", "formula": "C2H6N", "smiles": "C[N]C", "spin": "doublet", "⟨S²⟩_in_ωB97M-V": 0.754}], "run_times": ["search over shapes, conformers and spins, with the learned potential OrbMol-v2, 3 runs (9 to 46 atoms): 11 to 579 s each on 4 vCPUs (AMD EPYC).", "PBE0-D3(BJ) relaxations and vibrations, in the DFT code, 2 runs (37 to 46 atoms): 719 to 721 s each on 16 vCPUs (AMD EPYC).", "single points in four functionals, with PBE0's charges and bond orders, in the DFT code, 2 runs (37 to 46 atoms): 329 to 371 s each on 16 vCPUs (AMD EPYC).", "PBE0-D3(BJ) relaxations and vibrations, in the DFT code (9 atoms): 16 s on 4 vCPUs (AMD EPYC).", "single points in four functionals, with PBE0's charges and bond orders, in the DFT code (9 atoms): 31 s on 4 vCPUs (AMD EPYC).", "PBE0 single points without and with spin–orbit coupling, in the DFT code, 2 runs (37 to 46 atoms): 22 to 158 s each on 16 vCPUs (AMD EPYC).", "PBE0 single points without and with spin–orbit coupling, in the DFT code (9 atoms): 23 s on 4 vCPUs (AMD EPYC).", "PBE0-D3(BJ) single points of the two unrelaxed fragments, in the DFT code (37 atoms): 15 s on 16 vCPUs (AMD EPYC)."]}